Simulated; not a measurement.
{"formula": "MgMo2O5", "space_group": "Cmcm", "property": "surface energy and band edges", "of": {"face": "(1 1 0)", "termination": "2 O, with O at 0.29 Å beneath it as cut"}, "method": {"name": "r²SCAN+U (U = 2.7 eV on Mo) on a slab", "program": "dft", "known_error": "Magnets with a gap are untested, and on ten faces of other crystals ionisation energies were on average 0.8 eV too low in r²SCAN and 0.4 eV off in HSE06, and up to 1.7 and 1.1 too low. No slab in those tests had a U."}, "notes": ["The slab was started in the crystal's magnetic order, and no other was tried at the face.", "The band edges are the crystal's own, and leave out the face's states in the gap.", "The moments are sizes, for each element's outermost atoms, however deep those lie. Each is within a sphere whose radius is about 0.4 of its atom's shortest bond, so a change in that bond at the face changes the value by that alone.", "The cut breaks 7.1 Mo–O (1.99 Å) and 3.5 Mg–O (2.08 Å) bonds per nm², for the two new faces together.", "The slab is bare and stoichiometric. A learned potential (PET-OMat) chose its cut and starting positions, from which r²SCAN+U relaxed it, with its middle held. A reconstruction may have been missed.", "The remaining notes are on the crystal's structure and ground state.", "The gap in r²SCAN+U may be too narrow, but a U on Mo or W can also open a gap in a crystal that is really a metal.", "r²SCAN+U can choose the wrong magnetic order, or give one to a crystal that really has none."], "caution": "Some of these results are doubtful; see the notes after them.", "values": {"surface_energy_J_per_m2": 0.82, "ionisation_energy_eV": 4.91, "electron_affinity_eV": 3.24, "gap_at_face_eV": 1.41, "empty_surface_states_below_conduction_bottom_eV": 0.27, "tensile_surface_stress_averaged_over_directions_N_per_m": 0.9, "outer_atoms_move_out_from_slab_middle_A": {"O": -0.14}, "moment_within_spheres_of_topmost_atoms_μB": {"Mo": 1.03}, "their_moment_within_spheres_in_the_crystal_μB": {"Mo": 1.01}}, "structure": {"cell": {"a": 3.812, "b": 10.216, "c": 10.335}, "sites": [["Mg", "4c", 0, 0.1883, 0.25], ["Mo", "8f", 0, 0.1332, 0.5689], ["O", "4c", 0, 0.7693, 0.25], ["O", "8f", 0, 0.0448, 0.1152], ["O", "8f", 0, 0.3113, 0.0607]], "relaxed_in": "r²SCAN+U (U = 2.7 eV on Mo)", "starting_structure": "a calculated one from the Alexandria database", "slab": {"atoms": 96, "thickness_A": 21.4, "surface_cell": {"a": 5.45, "b": 10.34, "gamma": 90.0}}}, "ground_state": {"method": "r²SCAN+U", "program": "dft", "energy_above_hull_meV_per_atom": 95, "magnetic_order": "antiferromagnetic"}, "notes_on_the_results": {"notes": ["A calculation of the band edges in HSE06 failed.", "In the slab's middle, the orbitals that have a U started from the crystal's own filling. Near its faces they went on from a thinner slab's, which had started from that too. The free atoms were slightly shaken. Some or all of the outer Mo ions ended in another filling than the crystal's. The outer ions' other fillings weren't searched, and one may lie lower.", "The remaining notes are on the crystal's structure and ground state.", "A U works against bonds between atoms of Mo or W, and favours moments in their place. In this crystal, atoms of Mo or W have moments, and their polyhedra share edges or faces. Not all such neighbours really bond. But if these do, their moments, their couplings and the gap may be false, and a form with shorter bonds may be more stable. An oxide may also seem much more stable than it is: of 36 with such moments, the U lowered the energy above the hull in 28, and by over 100 meV per atom in 11."]}, "run_times": {"this_property": ["The learned potential PET-OMat, first guess at the structure, which DFT may not use (32 atoms): 11 s on 4 vCPUs (AMD EPYC).", "The learned potential PET-OMat, screening and relaxations of candidate slabs, 5 runs: from 9 s (at most 96 atoms) to 12 min (at most 200 atoms, 7 faces) on 16 vCPUs (AMD EPYC), summing to 24 min.", "r²SCAN+U relaxation in a fixed cell, 11 runs (spin-polarised): from 40 s (32 atoms, 26 k-points, 6 steps) to 17 min (288 atoms, 2 k-points, cell with vacuum, 7 steps) on 16 vCPUs (AMD EPYC), summing to 69 min.", "r²SCAN+U single point, 15 runs (spin-polarised): from 15 s (32 atoms, 36 k-points) to 6.0 min (288 atoms, 2 k-points, cell with vacuum) on 16 vCPUs (AMD EPYC), summing to 27 min.", "r²SCAN+U single point with band energies, 5 runs (spin-polarised): from 11 s (32 atoms, 24 k-points, bands at 1 k-point) to 25 min (288 atoms, 2 k-points, bands at 10 k-points, cell with vacuum) on 16 vCPUs (AMD EPYC), summing to 56 min.", "HSE06 single point with band energies, 2 runs (32 atoms, 24 k-points, bands at 3 k-points, spin-polarised): 63 s to 1.8 min each on 16 vCPUs (AMD EPYC).", "PBEsol+U single point, 2 runs (32 atoms, 6 k-points, spin-polarised): 10 to 12 s each on 4 vCPUs (AMD EPYC).", "PBEsol+U search for the lowest filling of the orbitals (32 atoms, 6 k-points, spin-polarised, light settings): 66 s on 4 vCPUs (AMD EPYC).", "HSE06 single point, unfinished (64 atoms, 6 k-points, spin-polarised, cell with vacuum): 10 h on 16 vCPUs (AMD EPYC).", "HSE06 single point, out of memory, 2 runs (192 atoms, 2 k-points, spin-polarised, cell with vacuum): 31 to 38 s each on 16 vCPUs (AMD EPYC).", "HSE06 single point (64 atoms, 6 k-points, spin-polarised, cell with vacuum): 61 min on 16 vCPUs (AMD EPYC).", "Together these used 224 vCPU-hours.", "These runs were for 4 cuts of its faces together."]}}